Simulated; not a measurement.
{"formula": "ZrBr3", "space_group": "P6_3/mcm", "property": "band gap and magnetic moments under pressure", "method": {"name": "r²SCAN+rVV10, from cells of slightly less and more volume with the shape and atoms relaxed, at 0 K", "program": "dft", "known_error": "In our tests of r²SCAN on nine mostly stiff crystals without moments, the gap's dE/d ln V was on average 1.0 eV from the measured one and its dE/dP 7 meV per GPa, though a soft crystal's error per GPa can be many times that, and those tests say nothing of a magnet's slopes."}, "notes": ["Its molecules, chains or layers are only weakly bound to one another, so the modulus, and any slope per GPa, is rough.", "The remaining notes are on the crystal's structure and ground state.", "r²SCAN+rVV10 can choose the wrong magnetic order, or give one to a crystal that really has none."], "caution": "Some of these results are doubtful; see the notes after them.", "values": {"gap_slope_with_pressure_meV_per_GPa": -73.7, "gap_slope_with_log_volume_eV": 1.04, "least_direct_gap_slope_with_log_volume_eV": 0.31, "log_moment_slope_with_log_volume": 0.45, "hydrostatic_bulk_modulus_GPa": 14.2}, "structure": {"cell": {"a": 6.748, "c": 6.211}, "sites": [["Zr", "2b", 0, 0, 0], ["Br", "6g", 0.3267, 0, 0.25]], "relaxed_in": "r²SCAN+rVV10", "starting_structure": "a calculated one from the Materials Project"}, "ground_state": {"method": "r²SCAN+rVV10", "program": "dft", "energy_above_hull_meV_per_atom": 0, "band_gap_eV": 0.15, "magnetic_order": "antiferromagnetic"}, "notes_on_the_results": {"notes": ["With 1% less and more volume (steps of 0.01 in ln V), and the shape and atoms relaxed, in the same magnetic order, the pressure changes by +0.15 and −0.13 GPa, which is a bulk modulus of 14.2 GPa. Each 1% of volume changes a by 0.46% and c by 0.09%.", "The r²SCAN+rVV10 gap changes by −11 meV when squeezed and by +10 meV when stretched, so dE/d ln V is 1.04 eV and dE/dP is −73.7 meV per GPa.", "The least direct gap changes by −3 meV when squeezed and by +3 meV when stretched, so its dE/d ln V is 0.31 eV and its dE/dP is −22.2 meV per GPa.", "The integral of the spin density's size, which is 0.08 μB per atom, changes by −0.46% when squeezed and by +0.44% when stretched, so d ln m/d ln V is 0.45.", "A slope of under 1 eV in the volume is within the method's error, so even its sign is unsure.", "The remaining notes are on the crystal's structure and ground state.", "In r²SCAN+rVV10, a gap as narrow as this crystal's is often half the real one, or less."]}, "run_times": {"this_property": ["r²SCAN+rVV10 relaxation in a fixed cell, 6 runs (16 atoms, 72 k-points, spin-polarised): from 13 s (2 steps) to 21 s (3 steps) on 16 vCPUs (AMD EPYC), summing to 1.7 min.", "r²SCAN+rVV10 single point with band energies, 3 runs (16 atoms, 72 k-points, bands at 86 k-points, spin-polarised): 28 to 32 s each on 16 vCPUs (AMD EPYC), summing to 89 s.", "Together these used 50 vCPU-minutes."]}}